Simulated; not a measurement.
{"fragment": "HCl", "formula": "HCl", "covered_by": "OH*, 8 in the cell, or 5.1 a nm²", "face": "IrSi(011)", "about": "Part of a network of reactions for the thermal atomic layer deposition of IrSi on itself. The slab was cut from the crystal at rev-vdW-DF2's lattice (a = 5.556, b = 3.295, c = 6.265 Å), and is 7.4 Å thick, with its lowest 50% of atoms held and Si outermost. In rev-vdW-DF2 it had the lowest surface energy, by only 1 to 3%, of 38 endings of 9 low-index faces that aren't polar, each in its smallest cell, at chemical potentials midway between those of the film's equilibria with its two neighbouring solids. In rev-vdW-DF2's tests of this slab with Cl, CO and an adatom, a finer k-mesh than the energies' moved an energy of adsorption by up to 0.03 eV (1.6%), and more held layers by 0.07 eV (4.1%), where the percentages are of those energies' mean size.", "method": "Plane-wave PAW DFT in our DFT code. rev-vdW-DF2 made the structures and vibrations, from starts that learned potentials proposed, and r²SCAN+rVV10, optB88-vdW and RPBE are single points on those structures. optB88-vdW is close kin to rev-vdW-DF2, so their agreement shows little. RPBE has no dispersion, so it binds large fragments too weakly, to the slab and to each other. A star marks what is adsorbed. Energies are electronic, with no zero-point energy unless they say so. PET-MAD ran with D3 dispersion. The slab is Ir48Si48, with its lowest 48 atoms held, in a cell of 1.57 nm² by 22.5 Å, with a dipole correction. Its k-mesh is 2×2 shifted for structures and 2×2 shifted for energies, which are extrapolated from a Gaussian smearing of 0.2 eV. Each energy had a search for lower electronic states. rev-vdW-DF2's also tested for a magnet, and the other methods have spin only where it found one. In a bond or a structure the slab's atoms are marked (s) and the layer's (l), and z is from the slab's highest atom under the layer alone. Atoms count as bonded within 1.22 times the sum of their covalent radii plus 0.1 Å, and hollows of different stacking aren't told apart. Wavenumbers are with the slab held still, so by the reduced mass the stretch of a bond to one of its atoms is too low, by up to about half where that atom is much the lighter. The layer is held still too, so the stretch of a heavy atom's bond to one of its light atoms can be several times too low. The layer's copies are spectators, and whatever the equation names is added to them. Every structure has that same count, which stay whole on the slab but are arranged anew, and its energy is taken against the layer alone, as its own search arranged it, which needn't be the lowest way. What is added can squeeze the spectators into the rest of a small cell, which can cost more than on a wide face at this coverage. Only a metal atom that is added, bare or in a complex, may bond to spectators, and not if one of its ligands is their like. Any other bond to one counts as another species, and so as another step. Whether such a layer would form, or last at a process's temperature, isn't tested here.", "the_layer_alone_in_rev-vdW-DF2": {"copies_by_their_bonds": {"O to 1 Si": 8}}, "known_errors": ["Against 9 binding energies of H, O and small molecules on Ru, Rh and Ir, derived from measurements, the mean absolute error was 0.33 eV (29% of the mean size) in rev-vdW-DF2, 0.49 (43%) in r²SCAN+rVV10, 0.33 (29%) in optB88-vdW and 0.29 (25%) in RPBE. In rev-vdW-DF2, all of them were too strong. RPBE's error is mostly that of NH₃ and two alkanes, which it binds too weakly or not at all. In rev-vdW-DF2, 7 differences between them of over 0.2 eV (0.61 on average) were 25% off, and 100% had the right sign. So rev-vdW-DF2 missed our pass mark (0.2 eV and 25%, with differences under 50% off and 85% right in sign). Trends between faces are barely tested. No measured case had a halogen, a precursor or a large ligand, or was on Mo or a compound.", "That check is of clean faces. Among spectators only two values were checked, water's binding among O on Ru and CO's barrier to burning among O on Rh (with 0.44 of a layer, against the measured 0.5), and the mean absolute error was 0.18 eV (20% of the mean size) in rev-vdW-DF2, 0.33 (37%) in r²SCAN+rVV10, 0.18 (21%) in optB88-vdW and 0.27 (30%) in RPBE. These are too few for a pass.", "A lower arrangement may exist. A fragment that is no step's reactant has seldom had such a start.", "Of 161 random states and tops on covered faces, a search twice as long from another seed found one lower by over 0.1 eV for 29 (18%), by 1.12 eV at most, and only a higher one for 25. It found one for 1 of the 2 that had none.", "In 14 random cases with no spin in the narrower cells, VASP's r²SCAN+rVV10 gave the saddles' heights over their two ends within 0.008 eV of this program's on average (1.0% of their mean size), and 0.04 eV at worst."], "search": "The learned potential PET-MAD relaxed 64 starts, and then 32 changes to the lowest. Some were set aside, as it bonded to a spectator (17 starts); it broke up (12 starts); two spectators came within bonding distance (2 starts). Another learned potential relaxed the lowest again. DFT relaxed 5 of the proposed structures.", "reaction": "HCl(g) → HCl*", "its_energy_eV": {"covered": {"rev-vdW-DF2": -0.45, "r²SCAN+rVV10": -0.5, "optB88-vdW": -0.49, "RPBE": -0.03, "range": "0.47 eV, 128% of their mean size (0.05 eV without RPBE)", "signs": "too near zero to tell"}, "clean": {"rev-vdW-DF2": -0.34, "r²SCAN+rVV10": -0.39, "optB88-vdW": -0.36, "RPBE": 0.0}}, "rise_from_the_clean_face_eV": {"rev-vdW-DF2": -0.11, "r²SCAN+rVV10": -0.11, "optB88-vdW": -0.12, "RPBE": -0.03, "range": "0.09 eV, of values near zero (0.01 eV without RPBE)", "signs": "too near zero to tell"}, "in_rev-vdW-DF2": {"bonded": "it lies clear of the slab", "bonded_on_the_clean_face": "no bond to the slab", "bonds_to_the_slab_Å": "none, and the nearest contact is 2.83 Å", "own_bonds_Å": {"Cl1–H2": 1.35}, "bader_charge_e": -0.03, "bader_charges_e": {"Cl1": -0.43, "H2": 0.4}, "work_function_eV": {"the_layer_alone": 4.98, "with_it": 5.25}, "wavenumbers_cm-1": "32 77 121 614 726 2128", "to_the_nearest_spectators_Å": ["H2–O(l) 1.63", "Cl1–H(l) 2.34", "Cl1–H(l) 3.03"], "structure_Å": "Cl1 0.00 0.00 2.83; H2 1.14 0.58 2.40; O(l) 2.52 1.01 1.65; H(l) 1.06 -1.99 2.18; H(l) -2.80 0.93 2.11"}, "run_times": ["a search for a fragment's layers with the learned potential PET-MAD (152 atoms): 7,914 s on 16 vCPUs (AMD EPYC).", "anneals by molecular dynamics, and relaxations with a learned potential, and not DFT (112 atoms): 119 s on one shared H100.", "relaxations with a learned potential, and not DFT, 2 runs (112 to 114 atoms): 2 s each on one shared H100.", "rev-vdW-DF2 relaxation of a slab in our DFT code, 9 runs (112 to 114 atoms): 109 to 319 s each on 16 vCPUs (AMD EPYC, Intel Xeon).", "rev-vdW-DF2 single point on a slab in our DFT code, with a search for lower electronic states, 4 runs (112 to 114 atoms): 70 to 445 s each on 16 vCPUs (AMD EPYC, Intel Xeon).", "a search for a fragment's poses with the learned potential PET-MAD (98 atoms): 233 s on 16 vCPUs (Intel Xeon).", "a search for a fragment's poses among spectators with the learned potential PET-MAD (114 atoms): 504 s on 16 vCPUs (AMD EPYC).", "r²SCAN+rVV10 single point on a slab in our DFT code, with a search for lower electronic states, 2 runs (112 to 114 atoms): 152 to 252 s each on 16 vCPUs (AMD EPYC, Intel Xeon).", "optB88-vdW single point on a slab in our DFT code, with a search for lower electronic states, 2 runs (112 to 114 atoms): 48 to 56 s each on 16 vCPUs (AMD EPYC, Intel Xeon).", "RPBE single point on a slab in our DFT code, with a search for lower electronic states, 2 runs (112 to 114 atoms): 30 to 58 s each on 16 vCPUs (AMD EPYC, Intel Xeon).", "rev-vdW-DF2 force constants of an adsorbate by finite differences in our DFT code (114 atoms): 553 s on 16 vCPUs (Intel Xeon)."]}